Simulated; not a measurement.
{"formula": "C13H10N2O", "space_group": "P2_1", "property": "band gap", "method": {"name": "HSE06, without phonons or spin–orbit coupling, but for the values that name the coupling", "program": "dft", "known_error": ""}, "notes": ["Coordinates of k are in the reciprocal axes of the conventional cell."], "structure": {"cell": {"a": 3.708, "b": 21.925, "c": 5.707, "beta": 93.43}, "sites": [["C", "2a", 0.0176, 0, 0.1252], ["C", "2a", 0.0371, 0.3944, 0.7582], ["C", "2a", 0.0912, 0.4409, 0.9244], ["C", "2a", 0.138, 0.9085, 0.4617], ["C", "2a", 0.1545, 0.3325, 0.8049], ["C", "2a", 0.1824, 0.0137, 0.3449], ["C", "2a", 0.249, 0.2358, 0.7618], ["C", "2a", 0.2427, 0.9684, 0.5121], ["C", "2a", 0.2696, 0.1755, 0.6863], ["C", "2a", 0.3978, 0.2523, 0.9863], ["C", "2a", 0.4169, 0.651, 0.938], ["C", "2a", 0.4333, 0.7108, 0.86], ["C", "2a", 0.4383, 0.1338, 0.8389], ["H", "2a", 0.0235, 0.5354, 1.0061], ["H", "2a", 0.1052, 0.825, 0.5546], ["H", "2a", 0.1563, 0.1621, 0.5145], ["H", "2a", 0.2177, 0.4301, 0.0953], ["H", "2a", 0.2693, 0.0599, 0.3846], ["H", "2a", 0.286, 0.6168, 0.8249], ["H", "2a", 0.3219, 0.7243, 0.6879], ["H", "2a", 0.373, 0.9784, 0.6827], ["H", "2a", 0.4281, 0.3403, 0.143], ["H", "2a", 0.4607, 0.0866, 0.7849], ["O", "2a", 0.2054, 0.8648, 0.6248], ["N", "2a", 0.0995, 0.2868, 0.6529], ["N", "2a", 0.3318, 0.3137, 0.0076]], "relaxed_in": "r²SCAN+rVV10", "starting_structure": "a measured one from the Crystallography Open Database"}, "values": {"band_gap_eV": 3.43, "gap_type": "indirect", "valence_top_at": "Γ", "conduction_bottom_at": "zone-boundary point k = (0.5, 0, −0.5)", "least_direct_gap_eV": 3.69, "least_direct_gap_at": "zone-boundary point k = (0, 0, 0.5)", "band_gap_with_spin_orbit_eV": 3.43}, "ground_state": {"method": "r²SCAN+rVV10", "program": "dft", "energy_above_hull_meV_per_atom": 167, "band_gap_eV": 2.77, "magnetic_order": "none"}, "notes_on_the_results": {"notes": ["Spin–orbit coupling doesn't change the gap in r²SCAN on this structure, and so is taken not to change HSE06's."]}, "run_times": {"this_property": ["HSE06 single point with band energies (52 atoms, 24 k-points, bands at 6 k-points): 35 s on 32 vCPUs (AMD EPYC).", "r²SCAN single point, 2 runs (52 atoms): 8 s (24 k-points) and 35 s (120 k-points) on 16 vCPUs (AMD EPYC).", "r²SCAN single point with band energies, 3 runs (52 atoms, 24 k-points): from 9 s (bands at 11 k-points) to 27 s (bands at 93 k-points) on 16 vCPUs (AMD EPYC), summing to 52 s.", "r²SCAN+SOC single point with band energies (52 atoms, 24 k-points, with a search for the band edges over many further k-points): 99 s on 16 vCPUs (AMD EPYC).", "Together these used 70 vCPU-minutes.", "Of these, the runs added for a study of the band edges with spin–orbit coupling (methods run: r²SCAN, r²SCAN+SOC) used 52 vCPU-minutes.", "A calculation may also rest on runs that weren't added for it."]}}